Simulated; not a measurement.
{"material": "amorphous Zn₆₇Ge₂₅Ga₈ oxide", "nominal_atomic_percent": {"Ga": 3.49, "Ge": 10.92, "O": 56.33, "Zn": 29.26}, "how_its_cells_were_made": "The learned potential PET-MAD-S 1.6 cooled 6 melts of about 103 atoms (starting temperature 3200 to 3700 K) at 71 to 81 K/ps, with its pressure corrected to DFT's, to 45% of their starting temperature, and then to 300 K in a few ps. VASP, in r²SCAN+rVV10 without spin, then relaxed each glass's atoms and volume at 0 K. Springs kept the hot anions from pairing. So fast a quench leaves more disorder than a real glass has, and the composition may really crystallise or unmix.", "cell": "Number 6 of 6. One cell's values scatter about the glass's.", "atoms_in_the_cell": {"Ga": 4, "Ge": 11, "O": 58, "Zn": 30}, "structure": {"method": "A learned potential's quench, last relaxed in r²SCAN+rVV10 by our DFT code.", "cubic_cell_side_angstrom": 10.796, "positions_angstrom": {"Ga": [[4.34, 8.93, 7.69], [6.61, 10.05, 9.39], [4.5, 5.72, 10.12], [8.45, 0.67, 7.26]], "Ge": [[3.75, 5.15, 4.75], [4.62, 2.12, 3.92], [6.51, 2.42, 9.23], [8.21, 5.6, 5.45], [2.44, 6.54, 7.46], [9.55, 2.84, 5.15], [10.24, 4.97, 10.43], [7.89, 8.83, 1.6], [7.9, 3.38, 1.24], [5.09, 9.93, 3.14], [2.71, 3.32, 0.41]], "O": [[4.69, 4.65, 6.15], [0.95, 5.71, 7.68], [9.46, 4.31, 1.12], [4.19, 9.82, 1.49], [1.58, 9.09, 0.39], [3.68, 9.36, 4.09], [5.63, 7.88, 6.68], [6.07, 5.99, 9.28], [9.55, 9.13, 0.67], [10.05, 3.47, 6.7], [10.15, 6.45, 2.87], [0.53, 6.23, 0.03], [3.04, 1.48, 4.26], [1.52, 0.37, 9.28], [4.39, 6.89, 0.74], [8.67, 9.82, 2.89], [2.69, 8.16, 8.08], [3.61, 5.63, 8.46], [9.45, 6.67, 6.06], [7.66, 2.38, 7.88], [2.1, 4.66, 4.36], [10.36, 3.48, 9.44], [4.51, 3.8, 3.5], [5.66, 1.96, 5.32], [4.99, 9.16, 9.38], [6.15, 9.95, 4.7], [8.6, 4.18, 4.47], [7.34, 4.98, 6.85], [6.93, 4.56, 2.07], [10.69, 8.62, 8.25], [4.5, 6.38, 3.7], [2.24, 3.36, 9.54], [8.58, 1.41, 5.48], [3.75, 10.49, 6.89], [0.91, 8.51, 5.16], [8.49, 1.94, 1.97], [6.2, 8.58, 2.59], [2.22, 2.79, 6.88], [4.22, 4.27, 0.49], [8.82, 9.76, 6.25], [0.04, 2.57, 4.0], [5.95, 0.99, 10.04], [5.29, 3.22, 8.33], [9.28, 0.45, 8.9], [7.78, 8.54, 8.94], [7.38, 6.59, 4.29], [9.1, 5.72, 9.22], [7.81, 7.14, 1.08], [1.82, 7.27, 2.55], [3.08, 6.65, 5.83], [1.45, 3.89, 1.52], [6.92, 9.79, 0.45], [0.17, 1.19, 0.88], [6.73, 10.67, 7.6], [7.38, 3.42, 10.36], [1.01, 0.37, 6.1], [5.37, 0.95, 2.76], [3.13, 1.68, 0.89]], "Zn": [[9.47, 9.4, 9.53], [5.44, 0.26, 6.17], [7.61, 6.85, 9.95], [10.46, 7.36, 4.46], [0.85, 3.73, 7.89], [8.3, 5.92, 2.56], [1.88, 0.22, 0.5], [1.46, 9.17, 9.26], [9.5, 0.22, 1.59], [5.35, 8.51, 0.46], [1.76, 2.77, 4.96], [0.0, 9.59, 6.49], [10.71, 1.5, 9.71], [0.17, 7.76, 1.28], [3.5, 3.62, 8.02], [5.59, 5.99, 7.4], [5.08, 5.25, 2.13], [8.75, 4.03, 8.12], [2.5, 7.8, 4.28], [1.22, 5.44, 2.69], [7.42, 8.69, 7.01], [10.15, 6.83, 7.88], [10.73, 2.73, 2.06], [2.48, 10.52, 5.1], [8.05, 10.49, 4.55], [2.96, 8.14, 1.32], [5.79, 7.69, 4.54], [4.83, 0.79, 0.79], [2.16, 0.92, 7.56], [6.18, 3.36, 6.48]]}}, "density": {"method": "The volume that VASP's r²SCAN+rVV10 gave after the learned potential's quench.", "known_error": "It was 4% from the measured density (root mean square) in 45 oxide glasses and dense films.", "g_per_cm3": 5.24}, "thermal_conductivity": {"method": "Calculated by the harmonic theory of Allen and Feldman, in r²SCAN+rVV10 without spin, by our plane-wave PAW DFT code. That relaxed the cell's atoms again at its volume, to 0.003 eV/Å, and found its force constants by perturbation theory, at 500 eV and Γ. They were interpolated to 4×4×4 wavevectors, with the long-ranged forces of the Born charges. A mode's diffusivity sums its couplings to the others by the heat flux, and we gave that sum's delta function a Gaussian's standard deviation of 0.95 meV, which is four spacings of the lower half of the modes. The modes have Bose–Einstein statistics, and the structure is frozen at every temperature. Anharmonicity, the long free paths of sound waves, any electrons' heat and a film's interfaces are left out.", "known_error": "It usually reads low, and it failed its check on films. For about 55 bulk oxide glasses at room temperature, it gave a median 0.8 of the measured value, and 0.65 to 1.1 for eight in ten. About a quarter of those were measured as diffusivities, which we multiplied by our own heat capacities. For 19 oxide and nitride films the median was 0.8 too, but that range was 0.5 to 1.6, and it predicted the changes between one laboratory's films no better than assuming none. In–Zn and In–Ga–Zn oxides read 0.45 to 0.75, and no oxide of Hf or Zr could be checked. Other temperatures are nearly unchecked, and the cold values can be much lower still, as Si₃N₄'s was at 100 K.", "at_300_k_w_per_m_k": 0.767, "along_x_y_and_z_at_300_k_w_per_m_k": [0.733, 0.783, 0.784], "by_temperature_w_per_m_k": {"100 K": 0.469, "150 K": 0.596, "200 K": 0.676, "250 K": 0.73, "300 K": 0.767, "400 K": 0.812, "500 K": 0.837, "600 K": 0.851}}, "dielectric_response": {"method": "Perturbation theory in r²SCAN+rVV10 by our DFT code, on a shifted 2×2×2 mesh, with the ions' part from the harmonic modes at Γ. One soft mode can dominate that part in a cell.", "known_error": "These weren't themselves checked against measurements. In 356 oxide cells both constants were a median 2% above those of a method in VASP, whose static constant erred by about 25% against measured oxides. That one was 1.6 to 1.8 times too high for five of nine films with much La or Zr, and only 0.4 to 0.6 of the four highest measured constants, those of Nb₂O₅, SrTa₂O₆, LaLuO₃ and a bismuth borate.", "electronic_dielectric_constant": 3.75, "static_dielectric_constant": 11.4, "mean_born_charges_e": {"Ga": 2.88, "Ge": 3.36, "O": -1.95, "Zn": 2.15}}, "run_times": ["r²SCAN+rVV10 relaxation, perturbation theory with a field and Allen–Feldman sums in our DFT code (103 atoms): 731 s on 16 vCPUs (AMD EPYC)."]}